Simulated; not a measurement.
{"formula": "Ba3P6O6N8", "space_group": "P-3", "property": "dielectric response", "method": {"name": "r²SCAN perturbation theory, at 0 K", "program": "dft", "known_error": "In our tests against measurements, in r²SCAN, electronic permittivities of main-group and closed-shell compounds were typically 4% too high (65 crystals), and static ones under 20 were 4% off (85, mostly measured at room temperature)."}, "notes": ["The indices and the reflectance, at normal incidence, hold well below the gap and above the vibrations, and the polarisability is by Clausius and Mossotti's relation. A single permittivity is a mean over directions, and the single index and the reflectance follow from the mean electronic permittivity. The principal indices are listed lowest first, and the birefringence is their spread.", "Tensors have x along a and y in the plane of a and b, and a Born tensor is that of the atom at its site's listed position, with a row for each direction of the field. An element's sites are numbered in the structure's order.", "The listed frequencies are harmonic, at Γ and transverse, with each degenerate set given once. Stability away from Γ wasn't calculated.", "The remaining notes are on the crystal's structure and ground state.", "The gap in r²SCAN is typically 20 to 30% too narrow, by our tests."], "values": {"static_permittivity": 10.6, "electronic_permittivity": 3.57, "ionic_permittivity": 7.06, "refractive_index": 1.89, "principal_refractive_indices": [1.849, 1.907, 1.907], "birefringence": 0.058, "reflectance_below_the_gap": 0.095, "electronic_polarisability_Å3_per_formula_unit": 33.2, "static_permittivity_tensor": [[11.0, 0, 0], [0, 11.0, 0], [0, 0, 9.95]], "electronic_permittivity_tensor": [[3.64, 0, 0], [0, 3.64, 0], [0, 0, 3.42]], "born_charges_e": [{"site": "Ba1", "mean": 2.86, "tensor": [[2.81, 0.13, 0], [-0.13, 2.81, 0], [0, 0, 2.95]]}, {"site": "Ba2", "mean": 2.8, "tensor": [[2.59, -0.04, 0], [0.04, 2.59, 0], [0, 0, 3.23]]}, {"site": "P", "mean": 3.74, "tensor": [[4.24, -0.19, 0.59], [-0.13, 3.83, 0.32], [-0.2, 0.08, 3.17]]}, {"site": "O", "mean": -1.94, "tensor": [[-1.64, -0.01, 0.26], [-0.13, -1.72, 0.16], [0.29, 0.13, -2.45]]}, {"site": "N1", "mean": -2.58, "tensor": [[-3.14, -0.03, 0], [0.03, -3.14, 0], [0, 0, -1.46]]}, {"site": "N2", "mean": -2.36, "tensor": [[-2.99, -0.97, -0.77], [-0.91, -2.29, -0.34], [-0.38, -0.26, -1.8]]}], "infrared_active_frequencies_cm-1": [62, 100, 109, 160, 205, 233, 255, 327, 340, 402, 442, 499, 551, 580, 633, 726, 842, 857, 1026, 1051, 1167, 1227], "permittivity_that_each_adds": [0.71, 2.46, 0.36, 1.07, 0.04, 0.03, 0.0, 0.06, 0.05, 0.2, 0.53, 0.0, 0.48, 0.02, 0.0, 0.0, 0.5, 0.05, 0.19, 0.04, 0.22, 0.04], "other_optical_frequencies_cm-1": [96, 110, 189, 194, 228, 250, 289, 323, 371, 390, 456, 461, 539, 582, 630, 749, 776, 905, 1038, 1086, 1121, 1185], "highest_polar_longitudinal_frequency_cm-1": 1262}, "structure": {"cell": {"a": 7.419, "c": 6.335}, "sites": [["Ba", "1a", 0, 0, 0], ["Ba", "2d", "1/3", "2/3", 0.1145], ["P", "6g", 0.1764, 0.4001, 0.6027], ["O", "6g", 0.0773, 0.368, 0.8211], ["N", "2d", "1/3", "2/3", 0.5724], ["N", "6g", 0.023, 0.3283, 0.4019]], "relaxed_in": "r²SCAN", "starting_structure": "a measured one from the Crystallography Open Database"}, "ground_state": {"method": "r²SCAN", "program": "dft", "energy_above_hull_meV_per_atom": 0, "magnetic_order": "none"}, "notes_on_the_results": {"notes": ["Of the 7.06 that the ions add to the mean permittivity, 2.46 comes from the vibration at 100 cm⁻¹ (kinetic energy 56% Ba, 22% P and 14% N), 1.07 from that at 160 cm⁻¹ (54% Ba, 18% P, 17% N and 10% O) and 0.71 from that at 62 cm⁻¹ (90% Ba). The polar vibrations' mean frequency, weighted by what each adds and taken over inverse squares, is 118 cm⁻¹.", "The lowest optical vibration's kinetic energy is 90% Ba, and the highest one's 84% N and 15% P.", "The structure's symmetry forbids piezoelectricity."]}, "run_times": {"this_property": ["r²SCAN DFPT Γ-point phonons, permittivity and Born charges with their ground state (23 atoms, 36 k-points, 4×4×4 k-mesh for the field's response in a reduced basis): 8.6 min on 16 vCPUs (AMD EPYC)."]}}